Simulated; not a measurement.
{"property": "core-level binding energies and their shifts (XPS)", "surface": "bare CoSi₂(111), ending in a Si–Co–Si trilayer", "species": "Hf(NEtMe)4 (tetrakis(ethylmethylamido)hafnium), adsorbed whole. 3 of its N are each bonded to 1 Si of the surface; its Hf is bonded to 3 Co of the surface.", "structure_from": "r²SCAN+rVV10 in our DFT code relaxed it, after a search with a learned potential. It's the lowest structure found in which the adsorbate stays whole, and its reactions, which may lead lower, weren't searched for. In that functional it lies at -3.65 eV from the clean slab and the free adsorbate.", "series": ["Core levels after adsorption of compounds of Hf on bare CoSi₂(111), ending in a Si–Co–Si trilayer, changing the ligands", "Core levels after adsorption of Hf(NEtMe)4 on bare silicides and aluminides, changing the compound"], "slab": "The slab was cut from the bulk crystal, with 3 Si–Co–Si trilayers. The lowest is held at the bulk's places. Here its cell has 54 Si, 27 Co, Hf, 12 C, 4 N and 32 H in all, on 1.10 nm², which makes 0.91 of the added species per nm².", "definition": "A binding energy is the energy that takes one electron out of that atom's core shell, with the other electrons relaxed and the nuclei held, as in the main line of an X-ray photoelectron spectrum (XPS). It counts from the Fermi level. For a shift from a gas, the clean face's work function is added. A shift is this line less the other, so that a positive one is a higher binding energy. Its initial-state part is the change in the depth of the shell's Kohn–Sham level without a hole, and its final-state part is the rest, which is negative where the hole is better screened. Satellites, multiplets and vibrations are left out.", "method": "Plane-wave PAW DFT in VASP 6.6.1, in r²SCAN, RPBE and PBEsol, all on that one structure, with a cutoff of 450 eV, real-space projectors, Gaussian smearing of 0.15 eV, a shifted 3×3 mesh, and the Coulomb kernel cut off across the vacuum. The PAW files are Si_GW, Co, Hf_sv_GW, C, N_GW and H. Each energy is the difference of two self-consistent total energies, with and without the hole (ΔSCF). The hole is spherical and has no spin, and the rest of the core is frozen. The runs have no spin. The electron goes to the Fermi level. Our own classical correction, for a charge and its mirror image with the calculated dipole, takes out the repulsion of the hole's periodic images. Charges are Bader's, from critic2, and count the hole's own. They're only a rough guide to a shift, since a hole makes its atom's basin swell, and the border between two atoms of one element moves easily. So a species' gain of Bader electrons overstates what the hole draws from the slab, most of all where its atom is bonded to the surface. A bond here is a distance within about 0.4 Å of the sum of two covalent radii.", "scale": "The calculation gives only differences, so each functional is made to match one measured line of each element, which no shift depends on: Hf 4f7/2 at 14.2 eV from the Fermi level in hafnium (as given by the X-Ray Data Booklet); N 1s at 405.52 eV in NH3 gas (as given by Jana and Herbert, 2023); C 1s at 290.84 eV in CH4 gas (as given by Wang and Chong, 2025); Co 2p3/2 at 778.06 eV from the Fermi level in CoTe₂ (as given by Shelke et al., 2025); Si 2p3/2 at 107.1 eV in SiH4 gas (our estimate from the 107.3 eV that Ozaki et al., 2016 give for Si 2p, which we take for the doublet's centre).", "known_errors": "Our lab check was on faces of metals, clean and with atoms or small molecules. r²SCAN missed 19 measured shifts of the substrate's own top atoms by 0.07 eV on average, or 20% of their mean size (RPBE by 0.06 eV and PBEsol by 0.06 eV), and by 0.1 at most, and had the right sign in 15 of the 15 of 0.2 eV or more. It missed 34 binding energies by 0.20 eV on average, or 0.05% (RPBE by 0.26 eV and PBEsol by 0.27 eV), and by 0.7 at most. In a change of those from one species or surface to another it missed by 0.29 eV, or 23% of the changes' mean size. That met our own marks. It had no case like this one, with such a species on this sort of substrate, so these values' errors may be larger. A transition metal's own line in a compound is less sure: r²SCAN missed 6 measured shifts of Ti, Cr, Fe and Co between gases by 0.45 eV on average, or 18% (HSE06 by 0.30 eV). The scale of Hf and Co is set in a metallic crystal, and carries over to other materials less well. On such scales r²SCAN's binding energies of gases were off from measurements by -0.1 to +0.1 eV for Sn, -1.2 to -0.3 eV for Ti, -1.1 to -0.3 eV for Cr, +0.3 to +0.4 eV for Fe and +0.2 to +0.9 eV for Co (at most 0.3%), and no other element was tested. A distance between such a line and another element's has that error too, and shifts between like compounds should be surer. On the molecules by which we chose the PAW files, r²SCAN's shifts differed on average from those of all-electron PySCF, whose whole core relaxes, by 0.04 eV for Hf (2%; 3 molecules; 0.25 eV in the final-state part alone), 0.04 eV for N (1%; 8 molecules; 0.02 eV in the final-state part alone), 0.05 eV for C (1%; 10 molecules; 0.03 eV in the final-state part alone), 0.04 eV for Co (5%; 2 molecules; 0.17 eV in the final-state part alone) and 0.18 eV for Si (7%; 6 molecules; 0.11 eV in the final-state part alone). In tests on Al, Cu or Ru, a line moved by 0.02 eV on average and 0.07 at most with the holes twice as far apart, at the same coverage (6 holes, in PBEsol); by 0.01 eV on average and 0.02 at most with a finer k-mesh (6 holes, in PBEsol); by 0.04 eV on average and 0.14 at most with a cutoff of 600 eV and exact projectors (6 holes, in r²SCAN). At the top of a tall species the holes' distance moved one by 0.11 eV. No thicker slab of a metal was tested. No shift of a surface species from a free molecule was checked against measurements, and such a one also has the error of the face's vacuum level. The lines are for this coverage, and include the field of the species in the other cells. In three PBEsol tests outside metals, a quarter of the coverage moved a line by 0.14 to 0.37 eV, or 14 to 27% of the species' change to the vacuum level. A line also depends on its structure: bonds 0.02 Å shorter moved one molecule's Hf 4f by 0.22 eV.", "substrate": {"about": "Its own lines are of a hole in a supercell of 81 atoms of the bulk crystal, at the slab's calculated lattice. The scales' crystals have lattices of their own, so even a pure metal's line can differ a little from the one that sets its scale.", "binding_energy_eV": {"Co 2p3/2": {"r²SCAN": 778.54, "RPBE": 778.61, "PBEsol": 778.59}, "Si 2p3/2": {"r²SCAN": 99.39, "RPBE": 99.5, "PBEsol": 99.58}}, "clean_face's_work_function_eV": {"r²SCAN": 5.29, "RPBE": 5.06, "PBEsol": 5.2}, "work_function_with_the_species_in_r²SCAN_eV": 3.23}, "lines": [{"line": "Hf 4f7/2", "atom": "Hf1", "which_is": "Hf in Hf(NEtMe)4, bonded to 4 N, and to 3 Co of the surface", "atoms_like_it_with_itself": 1, "bond_lengths_ang": {"N": [2.09, 2.28, 2.29, 2.31], "surface Co": [3.23, 3.25, 3.29]}, "height_over_the_clean_face's_outermost_heavy_atom_ang": 1.9, "binding_energy_eV": {"r²SCAN": 15.86, "RPBE": 15.75, "PBEsol": 15.65}, "shifts": [{"from": "free Hf(NEtMe)4's Hf bonded to 4 N", "eV": {"r²SCAN": 1.01, "RPBE": 0.86, "PBEsol": 0.99}, "initial-state_part_in_r²SCAN_eV": 3.4, "final-state_part_in_r²SCAN_eV": -2.39}], "in_r²SCAN": {"bader_charge_without_and_with_the_hole_e": [2.16, 1.85], "species'_gain_of_bader_electrons_with_the_hole": 1.08, "correction_for_the_hole's_images_already_included_eV": -0.01}}, {"line": "N 1s", "atom": "N2", "which_is": "N in Hf(NEtMe)4, bonded to 2 C and Hf, and to Si of the surface", "atoms_like_it_with_itself": 3, "bond_lengths_ang": {"C": [1.48, 1.5], "Hf": [2.29], "surface Si": [1.87]}, "height_over_the_clean_face's_outermost_heavy_atom_ang": 1.9, "binding_energy_eV": {"r²SCAN": 398.85, "RPBE": 398.9, "PBEsol": 399.05}, "shifts": [{"from": "free Hf(NEtMe)4's N bonded to 2 C and Hf", "eV": {"r²SCAN": 1.39, "RPBE": 1.26, "PBEsol": 1.31}, "initial-state_part_in_r²SCAN_eV": 3.45, "final-state_part_in_r²SCAN_eV": -2.06}], "in_r²SCAN": {"bader_charge_without_and_with_the_hole_e": [-1.49, -1.32], "species'_gain_of_bader_electrons_with_the_hole": 0.54, "correction_for_the_hole's_images_already_included_eV": -0.02}}, {"line": "C 1s", "atom": "C3", "which_is": "C in Hf(NEtMe)4, bonded to 3 H and N", "atoms_like_it_with_itself": 4, "bond_lengths_ang": {"H": [1.09, 1.09, 1.09], "N": [1.48]}, "height_over_the_clean_face's_outermost_heavy_atom_ang": 2.5, "binding_energy_eV": {"r²SCAN": 285.39, "RPBE": 285.39, "PBEsol": 285.37}, "shifts": [{"from": "free Hf(NEtMe)4's C bonded to 3 H and N (the mean of 4 such atoms, at 290.79 eV in r²SCAN, which lie from 290.73 to 290.92)", "eV": {"r²SCAN": -0.11, "RPBE": -0.25, "PBEsol": -0.19}, "initial-state_part_in_r²SCAN_eV": 1.92, "final-state_part_in_r²SCAN_eV": -2.03}], "in_r²SCAN": {"bader_charge_without_and_with_the_hole_e": [0.3, -0.83], "species'_gain_of_bader_electrons_with_the_hole": 0.53, "range_of_the_like_atoms'_initial-state_shifts_from_this_one_eV": [-0.02, 0.07], "correction_for_the_hole's_images_already_included_eV": -0.03}}, {"line": "N 1s", "atom": "N4", "which_is": "N in Hf(NEtMe)4, bonded to 2 C and Hf", "atoms_like_it_with_itself": 1, "bond_lengths_ang": {"C": [1.45, 1.46], "Hf": [2.09]}, "height_over_the_clean_face's_outermost_heavy_atom_ang": 3.9, "doubt": "With a hole in every cell the work function is under 2 eV, so the species probably draws too many electrons. In one such test, putting the holes twice as far apart cut those by 30%, and the line by 0.11 eV.", "binding_energy_eV": {"r²SCAN": 398.07, "RPBE": 398.11, "PBEsol": 398.28}, "shifts": [{"from": "free Hf(NEtMe)4's N bonded to 2 C and Hf", "eV": {"r²SCAN": 0.61, "RPBE": 0.47, "PBEsol": 0.54}, "initial-state_part_in_r²SCAN_eV": 2.12, "final-state_part_in_r²SCAN_eV": -1.51}], "in_r²SCAN": {"bader_charge_without_and_with_the_hole_e": [-1.26, -1.18], "species'_gain_of_bader_electrons_with_the_hole": 0.67, "correction_for_the_hole's_images_already_included_eV": -0.14}}, {"line": "C 1s", "atom": "C5", "which_is": "C in Hf(NEtMe)4, bonded to 2 H, N and C", "atoms_like_it_with_itself": 4, "bond_lengths_ang": {"H": [1.08, 1.1], "N": [1.46], "C": [1.53]}, "height_over_the_clean_face's_outermost_heavy_atom_ang": 5.0, "doubt": "With a hole in every cell the work function is under 2 eV, so the species probably draws too many electrons. In one such test, putting the holes twice as far apart cut those by 30%, and the line by 0.11 eV. The hole draws much of an electron from the slab, although it lies over 4 Å above the surface. That state may be weak in a spectrum, whose main line would then lie higher.", "binding_energy_eV": {"r²SCAN": 286.26, "RPBE": 286.32, "PBEsol": 286.32}, "shifts": [{"from": "free Hf(NEtMe)4's C bonded to 2 H, N and C", "eV": {"r²SCAN": 0.73, "RPBE": 0.64, "PBEsol": 0.69}, "initial-state_part_in_r²SCAN_eV": 2.04, "final-state_part_in_r²SCAN_eV": -1.31}], "in_r²SCAN": {"bader_charge_without_and_with_the_hole_e": [0.45, -0.7], "species'_gain_of_bader_electrons_with_the_hole": 0.62, "range_of_the_like_atoms'_initial-state_shifts_from_this_one_eV": [-0.05, 0.06], "correction_for_the_hole's_images_already_included_eV": -0.22}}, {"line": "C 1s", "atom": "C6", "which_is": "C in Hf(NEtMe)4, bonded to 3 H and C", "atoms_like_it_with_itself": 4, "bond_lengths_ang": {"H": [1.09, 1.09, 1.09], "C": [1.52]}, "height_over_the_clean_face's_outermost_heavy_atom_ang": 4.0, "doubt": "With a hole in every cell the work function is under 2 eV, so the species probably draws too many electrons. In one such test, putting the holes twice as far apart cut those by 30%, and the line by 0.11 eV.", "binding_energy_eV": {"r²SCAN": 285.41, "RPBE": 285.45, "PBEsol": 285.4}, "shifts": [{"from": "free Hf(NEtMe)4's C bonded to 3 H and C", "eV": {"r²SCAN": 0.59, "RPBE": 0.44, "PBEsol": 0.49}, "initial-state_part_in_r²SCAN_eV": 2.02, "final-state_part_in_r²SCAN_eV": -1.43}], "in_r²SCAN": {"bader_charge_without_and_with_the_hole_e": [0.06, -1.1], "species'_gain_of_bader_electrons_with_the_hole": 0.54, "range_of_the_like_atoms'_initial-state_shifts_from_this_one_eV": [-0.06, 0.1], "correction_for_the_hole's_images_already_included_eV": -0.11}}, {"line": "Co 2p3/2", "atom": "Co7", "which_is": "surface Co bonded to 7 Si, and to Hf of the species", "atoms_like_it_with_itself": 3, "bond_lengths_ang": {"Si": "2.27 to 2.34", "species Hf": [3.25]}, "height_over_the_clean_face's_outermost_heavy_atom_ang": -0.6, "binding_energy_eV": {"r²SCAN": 778.37, "RPBE": 778.44, "PBEsol": 778.43}, "shifts": [{"from": "the substrate's own line", "eV": {"r²SCAN": -0.17, "RPBE": -0.17, "PBEsol": -0.16}, "initial-state_part_in_r²SCAN_eV": -0.06, "final-state_part_in_r²SCAN_eV": -0.11}], "in_r²SCAN": {"bader_charge_without_and_with_the_hole_e": [-1.14, -0.85], "correction_for_the_hole's_images_already_included_eV": 0.0}}, {"line": "Si 2p3/2", "atom": "Si8", "which_is": "surface Si bonded to 3 Co and 2 Si, and to N of the species", "atoms_like_it_with_itself": 3, "bond_lengths_ang": {"Co": [2.27, 2.28, 2.29], "Si": [2.59, 2.61], "species N": [1.87]}, "height_over_the_clean_face's_outermost_heavy_atom_ang": 0.1, "binding_energy_eV": {"r²SCAN": 99.38, "RPBE": 99.48, "PBEsol": 99.55}, "shifts": [{"from": "the substrate's own line", "eV": {"r²SCAN": -0.01, "RPBE": -0.02, "PBEsol": -0.02}, "initial-state_part_in_r²SCAN_eV": -0.05, "final-state_part_in_r²SCAN_eV": 0.04}], "in_r²SCAN": {"bader_charge_without_and_with_the_hole_e": [0.91, 0.06], "correction_for_the_hole's_images_already_included_eV": 0.0}}], "agreement_of_the_functionals": {"shifts_whose_sign_they_agree_on": 7, "shifts_whose_sign_they_disagree_on": 0, "other_shifts_within_0.1_eV_of_zero_in_one_or_more": 1, "their_mean_span": "0.10 eV, or 18% of the shifts' mean size"}, "clean_face's_top_atoms'_binding_energies_in_r²SCAN_eV": ["Si bonded to 3 Co and 3 Si, 0.0 Å deep: 98.54", "Co bonded to 7 Si, 0.7 Å deep: 778.24", "Si bonded to 4 Co and 3 Si, 1.4 Å deep: 99.23", "Si bonded to 4 Co, 2.9 Å deep: 99.33"], "structure": {"about": "In Å, with z along the outward normal. The atoms with lines are numbered, and the rest of the species and the slab's nearest atoms follow.", "cell_ang": [[11.259, 0.0, 0.0], [-5.629, 9.75, 0.0], [0.0, 0.0, 25.0]], "atoms": ["Hf1 0.00 0.00 0.00", "N2 -0.02 -2.29 0.08", "C3 1.67 2.54 0.62", "N4 0.18 -0.02 2.08", "C5 1.12 0.41 3.11", "C6 -1.71 2.72 2.13", "Co7 -1.84 -1.04 -2.47", "Si8 -0.01 -2.23 -1.79", "C -0.80 -4.48 1.12", "C -1.16 -3.09 0.63", "C 1.25 -2.65 0.74", "H -0.27 -5.06 0.36", "H -0.20 -4.47 2.03", "H -1.73 -5.01 1.34", "H -1.62 -2.55 1.46", "H -1.92 -3.16 -0.15", "H 2.04 -1.96 0.42", "H 1.14 -2.59 1.82", "H 1.59 -3.65 0.44", "C 1.80 -0.71 3.90", "C -0.97 -0.59 2.76", "H 2.41 -1.34 3.25", "H 1.08 -1.35 4.42", "H 2.45 -0.27 4.66", "H 0.59 1.07 3.82", "H 1.90 1.02 2.67", "H -0.74 -1.53 3.28", "H -1.78 -0.82 2.06", "H -1.39 0.11 3.50", "C 4.19 1.47 1.24", "C 3.15 0.53 0.64", "N 1.93 1.20 0.06", "H 3.84 1.97 2.14", "H 4.51 2.22 0.52", "H 5.06 0.87 1.50", "H 3.62 -0.04 -0.17", "H 2.84 -0.20 1.38", "H 0.70 2.89 0.27", "H 2.40 3.27 0.26", "H 1.66 2.54 1.71", "C -2.01 2.57 0.65", "N -1.99 1.18 0.11", "C -3.18 0.47 0.65", "H -1.70 3.78 2.37", "H -0.73 2.30 2.39", "H -2.46 2.24 2.77", "H -1.31 3.16 0.06", "H -3.01 2.98 0.44", "H -3.18 -0.57 0.34", "H -4.08 0.94 0.24", "H -3.21 0.54 1.73", "Si 1.90 1.15 -1.81", "Si -1.96 1.14 -1.78", "Si -0.03 0.02 -3.33", "Co -0.03 -4.33 -2.65", "Co 1.80 -1.03 -2.49", "Si -1.90 -3.19 -3.30", "Si -3.74 0.00 -3.30", "Si -3.78 -2.14 -1.90", "Si -1.90 -1.06 -4.81", "Si 1.86 -3.19 -3.30", "Si 5.60 -5.38 -1.94", "Si 3.73 -2.15 -1.91", "Si 11.24 -8.64 -2.03", "Si 9.35 -5.41 -2.05", "Si 1.84 -5.40 -2.00", "Co -0.04 2.13 -2.51", "Si 9.33 -9.76 -3.31", "Co 13.11 -7.56 -2.64", "Co 7.48 -4.31 -2.55", "Co 11.23 -10.81 -2.53", "Co 9.36 -7.56 -2.65", "Si 15.01 -6.49 -3.31", "Co 3.72 -4.31 -2.54"]}, "run_times": ["the ground state of a slab in VASP, in PBEsol and then RPBE and then r²SCAN (130 atoms): 3,502 s on 16 vCPUs (AMD EPYC).", "a core hole of a slab in VASP, in PBEsol and then RPBE and then r²SCAN, 8 runs (130 atoms): 2,307 to 4,290 s each on 16 vCPUs (AMD EPYC, Intel Xeon)."]}